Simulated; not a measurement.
{"formula": "KLiRuCl6", "space_group": "P-31c", "property": "magnetic ground state among collinear orders", "method": {"name": "r²SCAN+rVV10", "program": "dft", "known_error": "On insulators without a U in our tests, it told rightly whether a magnet has a net moment or is an antiferromagnet in 124 of 135, missed measured ordered moments by 0.4 μB on average, and gave an order to 9 of 22 that really have none. Its competing phases and elements may have used any of our builds. Put on one zero, their energies agreed within 0.13 meV per atom in nine of ten, but about one magnetic run in fifty ended in another state."}, "notes": ["The moments are spins alone, and a site's is that within a sphere whose radius is about 0.4 of its atom's shortest bond. That holds only a third to three quarters of a 4d or 5d ion's spin.", "Without a U, the gap in r²SCAN+rVV10 of a compound with moments on an open d shell can be several times too narrow."], "caution": "Some of these results are doubtful; see the notes after them.", "structure": {"cell": {"a": 6.316, "c": 13.434}, "sites": [["K", "2b", 0, 0, 0], ["Li", "2c", "1/3", "2/3", 0.25], ["Ru", "2d", "2/3", "1/3", 0.25], ["Cl", "12i", 0.0205, 0.3787, 0.6491]], "relaxed_in": "r²SCAN+rVV10", "starting_structure": "a calculated one from the Alexandria database"}, "values": {"magnetic_order": "ferromagnetic", "kind_of_order_is_decided_in_this_method": false, "net_moment_μB_per_formula_unit": 2.0, "magnetisation_T": 0.1, "site_moments_μB": {"Ru": 1.33, "Cl": 0.05}, "list_of_orders": [{"order": "parallel spins", "energy_meV_per_magnetic_atom": 0}, {"order": "spins opposed in none of the Ru–Ru pairs at 6.32 Å and half at 7.64 Å", "energy_meV_per_magnetic_atom": 0.3}, {"order": "spins opposed in none of the Ru–Ru pairs at 6.32 Å and all at 7.64 Å", "energy_meV_per_magnetic_atom": 0.6}, {"order": "spins opposed in 2/3 of the Ru–Ru pairs at 6.32 Å and 1/3 at 7.64 Å", "energy_meV_per_magnetic_atom": 2.5}]}, "ground_state": {"method": "r²SCAN+rVV10", "program": "dft", "energy_above_hull_meV_per_atom": 48}, "notes_on_the_results": {"notes": ["By their coarse meshes of k-points, the list's energies can be several meV off.", "The magnetic order is undecided, since the lowest states are too close to rank with confidence. One of them has opposed spins and no net moment, and the values are for another.", "This is the lowest state found from seven collinear starts. The list's distances and energies, per Ru, are from rougher runs with fewer k-points, on the structure relaxed from parallel spins. With the full k-points, and relaxed only where that promised a gain, the best other state lies 0.3 meV per Ru higher. The list leaves out further states, from +2.7 up.", "The ground state leaves out spin–orbit coupling, which is strong on Ru, and can change or remove the moments, and with them the order and any gap."]}}